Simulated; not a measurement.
{"formula": "NbO2", "space_group": "I4_1/a", "property": "point defect", "of": {"defect": "Cl on O's site", "site": ["O", "16f", 0.125, 0.0239, 0.7486]}, "method": {"name": "r²SCAN supercell at one k-point, searched from several starting structures in PBEsol, relaxed in VASP, given its energies by single points in our DFT code, corrected for its size, and set against HSE06's band edges, with VASP's changes of energy in a larger supercell of 192 atoms", "program": "VASP 6.6.1 for the supercells' structures, with our DFT code for their energies, our DFT code for the band edges and the permittivity, and pydefect 0.10.1 for the correction", "known_error": "Twenty donors' levels were 0.15 eV from measured ones on average, but the seven deeper than 0.1 eV were 0.4 off and the worst 1.4; formation energies were 0.5 eV off for Schottky and Frenkel pairs, nearly all in halides, and a like calculation of neutral oxygen vacancies was 0.8 eV off; those tests had no larger supercell. All those tests but the oxygen vacancies' had VASP's energies for the supercells, and not our DFT code's. The cells weren't relaxed again in our DFT code, which would usually change the energies only slightly."}, "notes": ["Cl₂ and O₂ are taken as no richer than at 1000 K and 1 bar, and all else is at 0 K.", "Only the nearest neighbours are listed, so longer bonds may be left out. An element's sites are numbered in the order in which the structure lists them."], "caution": "Some of these results are doubtful; see the notes after them.", "structure": {"origin_choice": 2, "cell": {"a": 13.728, "c": 5.99}, "sites": [["Nb", "16f", 0.114, 0.1245, 0.4736], ["Nb", "16f", 0.1251, 0.3845, 0.2205], ["O", "16f", 0.0127, 0.3743, 0.9899], ["O", "16f", 0.0258, 0.3757, 0.5031], ["O", "16f", 0.125, 0.0129, 0.2573], ["O", "16f", 0.125, 0.0239, 0.7486]], "relaxed_in": "r²SCAN", "starting_structure": "a measured one from the Crystallography Open Database"}, "values": {"host_band_gap_eV": 1.5, "stable_charges": [1, 0], "further_charges_may_be_stable": true, "transition_levels": [{"charges": "+1/0", "above_valence_band_eV": null, "below_conduction_band_eV": null}], "formation_energy_with_fermi_level_at_valence_band_top_eV": {"+1": 0.7, "0": null}, "formation_energy_with_fermi_level_in_mid_gap_eV": 1.45, "growth_for_these_energies": {"favours_the_defect": "most", "chemical_potentials_from_elements_at_0_K_eV": {"Cl": -1.94, "O": -3.8}, "in_equilibrium_with": ["solid Nb₂O₃ (structure by analogy)", "solid Nb₃O₂Cl₅ from the Materials Project"]}}, "ground_state": {"method": "r²SCAN", "program": "our DFT code", "energy_above_hull_meV_per_atom": 0, "magnetic_order": "none"}, "notes_on_the_results": {"notes": ["The perfect crystal gains by a distortion that a defect or a carrier set off in another calculation, so it is probably unstable at 0 K, and these numbers are for the undistorted form.", "Charges from +1 to −1 were calculated, in a supercell of 96 atoms whose images lie 10.2 Å apart. There, at one mean-value k-point, away from Γ, VASP relaxed 30 defect structures with PBEsol, and then, with r²SCAN, the best at each charge that the defect held. A relaxation stops, often at its first step in the second functional, once it is predicted to gain under 4 meV more in the first or 8 meV in the second, and that gain is counted. One that runs out of steps may have up to 50 meV left. The size correction (after Kumagai and Oba) uses a static permittivity of 22 to 35 by axis. Each of three sites of O had its own search through the charges. The numbers here are for the site O4, on which the defect costs least in PBEsol at a charge of +1. Of the four sites that O has, only three were calculated.", "Aligned by the mean electrostatic potential, HSE06's valence-band top lies 0.48 eV below r²SCAN's, and its conduction-band bottom 0.33 eV above r²SCAN's, whose gap is 0.70 eV with the supercell's settings. Unless it is said below, a deep level stays put while those edges move, so its depth changes by that edge's shift.", "The formation energies and levels are from single points in our DFT code with r²SCAN, at the same k-point, on the structures that VASP relaxed: the perfect cell's and the defect's at a charge of +1. The elements' energies are our DFT code's too, as the chemical potentials are. The structures, the spins, the orbitals that decide which states count, the band masses and the changes in the larger supercell are VASP's. So are r²SCAN's own gap and band edges above. Any other structure's energy is VASP's, plus the two codes' difference at the nearest of those charges.", "With r²SCAN, VASP also relaxed the states that are stable or nearly so in a larger supercell, of 192 atoms whose images lie 13.2 Å apart, and corrected them likewise. That changed their energies by −0.07 eV at +1. The results include those changes, while the structures and any other state's energy are the first cell's. Counting from the valence-band top, the first cell alone gave (+1/0) not settled.", "The level (+1/0) isn't settled: at a charge of 0, no state was found that holds its electron, but with a calculated band mass of 8.5 free-electron masses that would be bound too tightly for a hydrogen-like model. It isn't known whether the defect can turn negative.", "At a charge of +1, it has 3 Nb at 2.37 to 2.42 Å and 3 O at 2.82 to 2.88 Å, where O had 3 Nb at 1.92 to 2.18 Å and 3 O at 2.76 to 2.87 Å.", "The levels on the other sites are only for information, and are from r²SCAN's energies in the first supercell, counted from HSE06's valence-band top. On O3 it costs 0.02 eV more in mid-gap, and has (+1/0) not settled. On O1 it costs 0.20 eV more in mid-gap, and has (+1/0) not settled. So a lower state on another site may have been missed.", "These further numbers aren't settled. With a calculated band mass of 8.5 free-electron masses, a hydrogen-like model would bind the electron at a charge of 0 by roughly 0.13 eV, though it doesn't hold for so tight an orbit.", "These numbers aren't settled, and are only for information. With the Fermi level at the valence-band top, the formation energy came out at 2.12 eV or less at a charge of 0. A bound isn't a run's energy, but that of the next charge with a weakly bound carrier added.", "Another form of this crystal is 3 meV per atom lower, so this one may be unstable to a distortion that this supercell can't hold.", "The remaining notes are on the crystal's structure and ground state.", "At its size, the gap in r²SCAN is typically 20 to 40% too narrow, by our tests, and can be under half the real one."]}, "run_times": {"this_property": ["Our DFT code, r²SCAN single point, 3 runs: from 17 s (48 atoms, 24 k-points) to 2.0 min (96 atoms, 1 k-point, charged cell) on 4 vCPUs, summing to 3.4 min.", "Our DFT code, HSE06 single point with band energies, 2 runs (48 atoms, 24 k-points): 2.1 min (bands at 1 k-point) and 3.0 min (bands at 2 k-points) on 32 vCPUs (AMD EPYC).", "Our DFT code, r²SCAN single point with band energies (48 atoms, 45 k-points, bands at 4 k-points): 8 s on 16 vCPUs (AMD EPYC).", "Our DFT code, r²SCAN DFPT Γ-point phonons, permittivity and Born charges with their ground state (48 atoms, 81 k-points, 81-point k-mesh for the density and further k-points of its own for the field's response): 5.2 min on 16 vCPUs (AMD EPYC 9R45).", "pydefect, finite-size charge corrections, 28 runs: 2 to 4 s each on 4 vCPUs, summing to 65 s.", "Its runs, timed or not, include those on the perfect crystal, and any on an element, but not those behind its hull of competing phases."]}}